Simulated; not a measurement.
{"formula": "C14H10N2Se", "space_group": "C2/c", "property": "refractive index and optical absorption", "method": {"name": "r²SCAN+rVV10 by independent particles, moved to HSE06's gap, without excitons, local fields, phonons or spin–orbit coupling", "program": "dft", "known_error": "In our tests on three crystals of molecules or rare-gas atoms the refractive index was 6 to 9% too high, partly because their relaxed cells are denser than the measured ones."}, "notes": ["Local fields, which are strong in a molecule or a molecular ion, would lower the index most along its bonds, and can halve the birefringence.", "The onsets rest on HSE06's gap, which is too narrow in such crystals, and leave out excitons, which lower a real edge and so take back much of that error, or reverse it. In our two tests, that gap lay 0.3 and 0.4 eV above the measured edge of absorption.", "Coordinates of k are in the reciprocal axes of the conventional cell.", "The remaining notes are on the crystal's structure and ground state.", "In a crystal of molecules, the gap in r²SCAN+rVV10 was typically 35 to 45% narrower than by G₀W₀ in our tests."], "values": {"refractive_index_at_long_wavelengths": 1.98, "electronic_permittivity": 3.92, "refractive_index_at_589_nm": 2.08, "refractive_index_at_589_nm_by_polarisation": {"at 15° from c": 1.65, "along b": 2.11, "at 28° from a": 2.43}, "birefringence_at_long_wavelengths": 0.629, "birefringence_at_589_nm": 0.781, "abbe_number": 11, "onset_of_direct_absorption_at_1_per_μm_eV": 3.62, "onset_above_band_gap_eV": 0.05, "onset_of_direct_absorption_at_10_per_μm_eV": 3.64, "direct_absorption_at_589_nm_per_μm": 0, "efficiency_of_an_ideal_solar_cell_0.5_μm_thick_by_direct_absorption_percent": 0.8}, "structure": {"cell": {"a": 26.916, "b": 5.715, "c": 7.145, "beta": 102.81}, "sites": [["C", "8f", 0.0449, 0.1605, 0.3378], ["C", "8f", 0.0978, 0.1998, 0.4359], ["C", "8f", 0.1129, 0.4111, 0.5308], ["C", "8f", 0.1343, 0.0264, 0.4329], ["C", "8f", 0.1633, 0.447, 0.6236], ["C", "8f", 0.1848, 0.0652, 0.5229], ["C", "8f", 0.1995, 0.2744, 0.6193], ["H", "8f", 0.0849, 0.4525, 0.0327], ["H", "8f", 0.1229, 0.1352, 0.8564], ["H", "8f", 0.1741, 0.39, 0.1993], ["H", "8f", 0.213, 0.0683, 0.0157], ["H", "8f", 0.2391, 0.3033, 0.6889], ["N", "8f", 0.0246, 0.0464, 0.7973], ["Se", "4e", 0, 0.408, 0.25]], "relaxed_in": "r²SCAN+rVV10", "starting_structure": "a measured one from the Crystallography Open Database"}, "ground_state": {"method": "r²SCAN+rVV10", "program": "dft", "energy_above_hull_meV_per_atom": 239, "magnetic_order": "none"}, "notes_on_the_results": {"notes": ["Every transition is moved up by 0.67 eV, which makes the least direct gap 3.62 eV, as in HSE06. The band gap in HSE06 is 3.56 eV, and without phonons nothing is absorbed between the two.", "The transition across r²SCAN+rVV10's least direct gap, at a point near k = (1, 0.17, −0.06), is weak: its Kane energy 2|p|²/m is 0.33 eV, as a mean over polarisations. The first transition at that point whose mean Kane energy is 1 eV or more lies 0.24 eV higher. But absorption is strong just above that gap, so the transition across the least direct gap doesn't describe the edge.", "Some polarisation reaches 1 per μm at 3.62 eV, and at 3.97 eV all of them do, a spread of 0.35 eV. The first polarisation lies at 36° from a and the last at 17° from c, 84° apart.", "Up to 11 eV, the mean ε₂, smoothed by 0.1 eV, has peaks of 6.8 at 3.8 eV, 4.2 at 5.4 eV and 6.3 at 6.1 eV."]}, "run_times": {"this_property": ["HSE06 single point with band energies (54 atoms, 25 k-points, bands at 7 k-points): 29 s on 32 vCPUs (Intel Xeon).", "r²SCAN+rVV10 single point with independent-particle optics (54 atoms, 36 k-points, 222 bands, k·p interpolation between the k-points): 28 s on 16 vCPUs (Intel Xeon).", "r²SCAN+rVV10 single point with independent-particle optics (54 atoms, 36 k-points, 1 k-point for the optics, 76 empty bands): 34 s on 16 vCPUs (Intel Xeon).", "Together these used 32 vCPU-minutes."]}}